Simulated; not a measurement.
{"formula": "Fe2O3", "space_group": "R-3c", "property": "relaxed structure and ground state", "method": {"name": "r²SCAN", "program": "VASP 6.6.1", "in_general": "The crystal is relaxed with density functional theory in VASP, a plane-wave PAW code, using r²SCAN, a meta-GGA functional, with spin. DFT starts from a learned potential's guess (PET-MAD or PET-OMat) where that lies near the starting structure, and from the starting structure too where the guess goes far. A few collinear magnetic orders are tried wherever a moment survives, and the relaxation keeps the starting symmetry unless such an order lowers it. All this is at 0 K, for perfectly ordered crystals, without zero-point energy, spin–orbit coupling, a Hubbard U or long-range dispersion forces. VASP gives the energies, forces and stresses, and our own optimiser moves the atoms and the cell, with the stress corrected for the finite cutoff."}, "values": {"volume_Å3_per_atom": 9.94, "density_g_per_cm3": 5.33, "formation_energy_eV_per_atom": -1.7, "cohesive_energy_eV_per_atom": 5.25, "band_gap_eV": 1.52, "least_direct_gap_eV": 1.53, "magnetic_order": "antiferromagnetic", "net_spin_moment_μB_per_formula_unit": 0.0, "largest_atomic_spin_moment_μB": 3.7}, "structure": {"cell": {"a": 5.004, "c": 13.752}, "sites": [["Fe", "12c", 0, 0, 0.1444], ["O", "18e", 0.3075, 0, 0.25]], "relaxed_in": "r²SCAN", "starting_structure": "a measured one from the Crystallography Open Database", "before_relaxation": {"space_group": "R-3c", "cell": {"a": 5.036, "c": 13.747}, "sites": [["Fe", "12c", 0, 0, 0.1448], ["O", "18e", 0.3061, 0, 0.25]]}}, "measured": ["Measured at an unlisted temperature: a = 5.036 Å and c = 13.747 Å (Maslen et al., Acta Crystallographica B, 1994; COD 2101167). The relaxed volume is 1.2% smaller. In the measured cell, the relaxed fractional coordinates put every atom within 0.01 Å of its measured place."], "notes_on_the_results": {"notes": ["Relaxed Fe₂O₃: space group R-3c, 10 atoms in the primitive cell, 9.94 Å³ per atom, 5.33 g/cm³", "Neighbours: Fe has 6 O (3 at 1.93 and 3 at 2.12 Å) [FeO₆ octahedron, angles 78 to 102°]. O has 4 Fe (2 at 1.93 and 2 at 2.12 Å). The shortest Fe–Fe distance is 2.90 Å.", "Formation energy: −1.700 eV per atom, from ferromagnetic bcc Fe (space group Im-3m) and O₂ molecules.", "Magnetism: antiferromagnetic, with no net moment. Spins are opposed in all of the Fe–Fe pairs at 2.90 Å and in none at 2.95 Å. The moments within atomic spheres, whose radii are about 0.4 of each atom's shortest bond and so grow with it, are Fe ±3.70 μB.", "This is the lowest state found from 13 collinear starts. On the structure relaxed from parallel spins, rougher runs with fewer k-points give the states these energies in meV per Fe, by the share of Fe–Fe pairs that are opposed: this order (all at 2.89 Å, none at 3.00 Å and all at 3.73 Å), −370; none at 2.89 Å, half at 3.00 Å and half at 3.73 Å, −275; none at 2.89 Å, 2/3 at 3.00 Å and 2/3 at 3.73 Å, −255; none at 2.89 Å, all at 3.00 Å and all at 3.73 Å, −227; parallel, 0. With each relaxed and with the full k-points, this state lies 397 meV per Fe below parallel spins. The list leaves out further states, from −209 up.", "Band gap (r²SCAN): 1.52 eV, indirect, from a point near k = (0.17, 0.41, 0.11) to a point near k = (0, 0.5, 0.12). At their nearest, the two edges' k-points lie 0.21 Å⁻¹ apart. The least direct gap is 1.53 eV, at a point near k = (0.14, 0.41, 0.09). Here k is in the reciprocal axes of the conventional cell."]}, "run_times": {"this_calculation": ["VASP, r²SCAN single point, 12 runs: from 1.9 min (10 atoms, 108 k-points, light settings) to 9.4 min (20 atoms, 49 k-points, spin-polarised, light settings) on 4 vCPUs (AMD EPYC), summing to 55 min.", "VASP, r²SCAN single point, 5 runs (spin-polarised): from 3.8 min (10 atoms, 6×6×6 k-mesh) to 7.2 min (20 atoms, 54 k-points, light settings) on 16 vCPUs, summing to 28 min.", "The learned potential PET-OMat, finite-difference Hessian to precondition DFT's relaxation, 2 runs (10 atoms): 7 s each on 4 vCPUs (AMD EPYC).", "VASP, r²SCAN relaxation, 2 runs (10 atoms, spin-polarised, 3 steps): 5.0 min (4×4×4 k-mesh) and 6.1 min (98 k-points) on 16 vCPUs (AMD EPYC).", "VASP, r²SCAN single point with band energies (10 atoms, 6×6×6 k-mesh, bands at 215 k-points, spin-polarised): 13 min on 16 vCPUs (AMD EPYC).", "Together these used 18 vCPU-hours."]}}